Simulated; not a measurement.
{"formula": "Sm4GaSbS9", "space_group": "Aea2", "property": "relaxed structure and ground state", "method": {"name": "vdW-DF-cx", "program": "VASP 6.6.1", "in_general": "The crystal is relaxed with density functional theory in VASP, a plane-wave PAW code, using vdW-DF-cx, a nonlocal van der Waals functional, with spin. DFT starts from a learned potential's guess (PET-MAD or PET-OMat) where that lies near the starting structure, and from the starting structure too where the guess goes far. A few collinear magnetic orders are tried wherever a moment survives, and the relaxation keeps the starting symmetry unless such an order lowers it. All this is at 0 K, for perfectly ordered crystals, without zero-point energy, spin–orbit coupling or a Hubbard U. VASP gives the energies, forces and stresses, and our own optimiser moves the atoms and the cell, with the stress corrected for the finite cutoff.", "caveats": ["Sm's empty 4f level may really lie below the conduction band, and narrow the gap.", "Holding 4f in the core can leave false steps in formation energy against La and Lu, which keep it in the valence. We haven't measured them in vdW-DF-cx. A frozen 4f shell overstates the lanthanides' contraction. In our r²SCAN tests against measured cells, insulators' volumes were typically 2% too large with Pr or Nd and 1 to 2% too small with Dy to Tm, against 0.5% too large with Y, La or Lu.", "Our PAW files hold the 4f electrons of Sm in the core, as those of a trivalent ion, so its 4f moments and levels are left out unless a method treats that shell by name."]}, "notes": ["Sm is calculated as trivalent, with its 4f electrons held in the core, so their moment and levels are left out."], "values": {"volume_Å3_per_atom": 22.19, "density_g_per_cm3": 5.4, "formation_energy_eV_per_atom": -1.656, "band_gap_eV": 2.1, "least_direct_gap_eV": 2.15, "magnetic_order_without_4f_moments": "none"}, "structure": {"cell": {"a": 13.595, "b": 13.881, "c": 14.11}, "sites": [["Sm", "8b", 0.1026, 0.1733, 0], ["Sm", "8b", 0.1032, 0.1102, 0.4462], ["Sm", "8b", 0.18, 0.1663, 0.7172], ["Sm", "8b", 0.1831, 0.391, 0.49], ["Ga", "8b", 0.0929, 0.3957, 0.2276], ["Sb", "8b", 0.1127, 0.4181, 0.7587], ["S", "4a", 0, 0, 0.0067], ["S", "4a", 0, 0, 0.6345], ["S", "8b", 0.0048, 0.1974, 0.8228], ["S", "8b", 0.0659, 0.2519, 0.5763], ["S", "8b", 0.0808, 0.0941, 0.2471], ["S", "8b", 0.1007, 0.4075, 0.9341], ["S", "8b", 0.1918, 0.303, 0.1319], ["S", "8b", 0.1992, 0.4898, 0.3154], ["S", "8b", 0.2444, 0.2352, 0.3828], ["S", "8b", 0.2495, 0.0568, 0.0704]], "relaxed_in": "vdW-DF-cx", "starting_structure": "a measured one from the Crystallography Open Database", "before_relaxation": {"space_group": "Aea2", "cell": {"a": 13.64, "b": 13.983, "c": 14.166}, "sites": [["Sm", "8b", 0.101, 0.1722, 0], ["Sm", "8b", 0.1038, 0.1119, 0.4441], ["Sm", "8b", 0.1811, 0.1655, 0.7157], ["Sm", "8b", 0.1855, 0.391, 0.4881], ["Ga", "8b", 0.0925, 0.395, 0.2263], ["Sb", "8b", 0.1131, 0.421, 0.7585], ["S", "4a", 0, 0, 0.0058], ["S", "4a", 0, 0, 0.6374], ["S", "8b", 0.0054, 0.195, 0.8206], ["S", "8b", 0.068, 0.2527, 0.5737], ["S", "8b", 0.0819, 0.0933, 0.2454], ["S", "8b", 0.0998, 0.4109, 0.9306], ["S", "8b", 0.1901, 0.3033, 0.1315], ["S", "8b", 0.1982, 0.4878, 0.3125], ["S", "8b", 0.2464, 0.2344, 0.3826], ["S", "8b", 0.2498, 0.0571, 0.0682]]}}, "measured": ["Measured at an unlisted temperature: a = 13.640 Å, b = 13.983 Å and c = 14.166 Å (Chen et al., Journal of the American Chemical Society, 2011; COD 4105840). The relaxed volume is 1.4% smaller. In the measured cell, the relaxed fractional coordinates put every atom within 0.07 Å of its measured place."], "notes_on_the_results": {"notes": ["Relaxed Sm₄GaSbS₉: space group Aea2, 60 atoms in the primitive cell, 22.19 Å³ per atom, 5.40 g/cm³", "Neighbours: Sm1 has 7 S (6 at 2.74 to 2.86 and 1 at 3.38 Å) [1 more S at 3.67 Å]. Sm2 and Sm3 have 8 S (6 at 2.73 to 2.84 and 2 at 3.37 to 3.56 Å) [more S from 3.66 Å]. Sm4 has 8 S (7 at 2.72 to 3.05 and 1 at 3.69 Å). Ga has 4 S at 2.29 to 2.33 Å [GaS₄ tetrahedron, angles 105 to 112°]. Sb has 4 S (2 at 2.49, 1 at 2.64 and 1 at 2.86 Å) [SbS₄, all to one side, with angles of 78 to 159°]. S1 has 4 Sm (2 at 2.78 and 2 at 2.92 Å). S2 has 2 Ga at 2.33 Å (111° apart) and 4 Sm (2 at 3.37 and 2 at 3.56 Å). S3 has 1 Ga at 2.29 Å and 4 Sm (2 at 2.84 to 2.85 and 2 at 3.51 to 3.69 Å). S4, S9 and S10 have 4 Sm at 2.72 to 2.79 Å. S5 has 2 Sb at 2.49 and 2.64 Å and 2 Sm at 2.84 and 3.43 Å. S6 has 1 Sb at 2.49 Å and 4 Sm at 2.79 to 3.38 Å. S7 has 1 Ga at 2.30 Å and 3 Sm (1 at 2.84, 1 at 2.86 and 1 at 2.90 Å). S8 has 1 Ga at 2.31 Å, 2 Sm at 2.83 Å and 1 Sb at 2.86 Å. The shortest Sm–Sb distance is 3.66 Å, Sm–Ga 3.81 Å, Sb–Sb 3.82 Å, Ga–Ga 3.84 Å and Sm–Sm 3.99 Å.", "Formation energy: −1.656 eV per atom, from rhombohedral Sm (space group R-3m), α-Ga (space group Cmce), rhombohedral Sb (space group R-3m) and orthorhombic S₈ (space group Fddd).", "Holding 4f in the core can leave false steps in formation energy against La and Lu, which keep it in the valence. We haven't measured them in vdW-DF-cx. A frozen 4f shell overstates the lanthanides' contraction. In our r²SCAN tests against measured cells, insulators' volumes were typically 2% too large with Pr or Nd and 1 to 2% too small with Dy to Tm, against 0.5% too large with Y, La or Lu. Sm's empty 4f level may really lie below the conduction band, and narrow the gap.", "Magnetism: no moments survive from a start with parallel spins. Sm's 4f moment is left out, since its 4f electrons are held in the core.", "Band gap (vdW-DF-cx): 2.10 eV, indirect, from a point near k = (0.33, 0, 0) to the zone-boundary point k = (0, 0, 1). The least direct gap is 2.15 eV, at a point near k = (0.28, 0.03, 0.07). Here k is in the reciprocal axes of the conventional cell."]}, "run_times": {"this_calculation": ["The learned potential PET-OMat, first guess at the structure, which DFT may not use (60 atoms): 10 s on 4 vCPUs (AMD EPYC).", "VASP, vdW-DF-cx single point, 2 runs (60 atoms): 7.2 min (4 k-points, spin-polarised, light settings) and 12 min (3×3×3 k-mesh) on 32 vCPUs (AMD EPYC).", "The learned potential PET-OMat, finite-difference Hessian to precondition DFT's relaxation (60 atoms): 20 s on 4 vCPUs (AMD EPYC).", "VASP, vdW-DF-cx relaxation (60 atoms, 4 k-points, 5 steps): 22 min on 32 vCPUs (AMD EPYC).", "VASP, vdW-DF-cx single point with band energies (60 atoms, 8 k-points, bands at 98 k-points): 1.8 h on 32 vCPUs (AMD EPYC).", "Together these used 80 vCPU-hours."]}}